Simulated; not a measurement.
{"formula": "Tb", "space_group": "P6_3/mmc", "property": "the elastic constants, and the bulk, shear and Young's moduli", "method": {"name": "small strains, starting from the crystal as relaxed in r²SCAN", "program": "our DFT code", "run_in": "r²SCAN", "as_run": ["Our DFT code strained the relaxed crystal, in r²SCAN."], "in_general": "The cell is strained slightly along each independent direction, its atoms are relaxed, and the elastic constants are read from the stresses, in the ground state's own method and magnetic order. The moduli are Hill's means for a dense polycrystal at 0 K. They say how a perfect crystal gives at first, and nothing of when it yields or breaks. Our DFT code, VASP or ABINIT gives the forces and stresses, and our own scripts fit the constants to them. Outside our DFT code they also relax the atoms, and they correct VASP's stress for its cutoff.", "caveats": ["Our PAW files hold the 4f electrons of Tb in the core, as those of a trivalent ion, so its 4f moments and levels are left out unless a method treats that shell by name."]}, "notes": ["Our DFT code strained the relaxed crystal, in r²SCAN."], "structure": {"cell": {"a": 3.625, "c": 5.783}, "sites": [["Tb", "2c", "1/3", "2/3", 0.25]], "relaxed_in": "r²SCAN", "starting_structure": "a measured one from the Crystallography Open Database"}, "values": {"bulk_modulus_in_GPa": 40, "shear_modulus_in_GPa": 28, "Young's_modulus_in_GPa": 67}, "notes_on_the_results": {"notes": ["Elastic constants in GPa (atoms relaxed under strains of about 2%, x along a and y in the plane of a and b): C₁₁ = 80.6, C₁₂ = 27.0, C₁₃ = 16.1, C₃₃ = 83.0, C₄₄ = 25.4.", "A polycrystal, by Hill's mean: bulk modulus 40.2 GPa, shear modulus 27.6 GPa, Young's modulus 67.5 GPa, Poisson's ratio 0.22."]}, "run_times": {"this_calculation": ["Our DFT code, r²SCAN relaxation in a fixed cell for the elastic constants, 5 runs (2 atoms, 7,406 k-points, spin-polarised): from 12 s (1 step) to 2.0 min (3 steps) on 16 vCPUs, summing to 4.0 min."]}}